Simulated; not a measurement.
{"formula": "AgZn2GaSe4", "space_group": "I-42m", "property": "surface energy and band edges", "of": {"face": "(0 0 1)", "termination": "half a plane of Zn, with 2 Se at 1.35 Å beneath it as cut"}, "method": {"name": "r²SCAN on a slab, with HSE06 for the band edges that are marked so", "program": "dft", "known_error": "In our tests on ten faces, ionisation energies were on average 0.4 eV off in HSE06 and 0.8 in r²SCAN, and up to 1.1 and 1.7 too low (MgO), and seven faces' affinities 0.3 and 0.4 eV off on average, and up to 0.9 and 1.2; the surface energy is untested."}, "notes": ["The cut leaves half of one plane on each side, and a face that ends in a whole plane can have very different values.", "The cut breaks 11.8 Zn–Se (2.47 Å) bonds per nm², for the two new faces together.", "The slab is bare and stoichiometric. A learned potential (PET-OMat) chose its cut and starting positions, from which r²SCAN relaxed it, with its middle held. A reconstruction may have been missed.", "The remaining notes are on the crystal's structure and ground state.", "r²SCAN puts Cu's and Ag's filled d levels too high, so such a compound's gap is typically 0.6 to 1.1 eV too narrow, and can close."], "caution": "Some of these results are doubtful; see the notes after them.", "structure": {"cell": {"a": 5.823, "c": 11.212}, "sites": [["Ag", "2a", 0, 0, 0], ["Zn", "4d", 0, 0.5, 0.25], ["Ga", "2b", 0, 0, 0.5], ["Se", "8i", 0.2346, 0.2346, 0.3707]], "relaxed_in": "r²SCAN", "starting_structure": "a calculated one from the Materials Project", "slab": {"atoms": 32, "thickness_A": 22.4, "surface_cell": {"a": 5.82, "b": 5.82, "gamma": 90.0}}}, "values": {"surface_energy_J_per_m2": 0.46, "ionisation_energy_eV": 5.51, "electron_affinity_eV": 4.24, "ionisation_energy_hse06_eV": 5.87, "electron_affinity_hse06_eV": 4.03, "gap_at_face_eV": 1.27, "tensile_surface_stress_averaged_over_directions_N_per_m": -0.1, "outer_atoms_move_out_from_slab_middle_A": {"Zn": -1.29}}, "ground_state": {"method": "r²SCAN", "program": "dft", "energy_above_hull_meV_per_atom": 9, "magnetic_order": "none"}, "notes_on_the_results": {"notes": ["Relaxing moves Zn atoms by up to 1.3 Å, so the values are of a face that has rearranged, and may no longer end as it was cut.", "The remaining notes are on the crystal's structure and ground state.", "Learned potentials relaxed some other structures of this formula and put them higher, and DFT didn't calculate them, so one may still be lower."]}, "run_times": {"this_property": ["The learned potential PET-OMat, first guess at the structure, which DFT may not use (8 atoms): 10 s on 4 vCPUs (AMD EPYC).", "The learned potential PET-OMat, screening and relaxations of candidate slabs, 3 runs (at most 128 atoms): from 47 s (1 face) to 3.9 min (13 faces) on 16 vCPUs (AMD EPYC), summing to 5.5 min.", "r²SCAN single point, 4 runs (cell with vacuum): from 22 s (40 atoms, 9 k-points) to 69 s (64 atoms, 8 k-points) on 16 vCPUs (AMD EPYC), summing to 2.6 min.", "r²SCAN single point, 9 runs: from 7 s (8 atoms, 54 k-points) to 1.7 min (48 atoms, 3 k-points, cell with vacuum) on 4 vCPUs, summing to 7.0 min.", "r²SCAN relaxation in a fixed cell, 6 runs (cell with vacuum): from 14 s (32 atoms, 9 k-points, 2 steps) to 90 s (64 atoms, 6 k-points, 6 steps) on 16 vCPUs (AMD EPYC), summing to 3.7 min.", "r²SCAN single point with band energies, 3 runs (cell with vacuum): from 45 s (40 atoms, 9 k-points, bands at 13 k-points) to 3.3 min (64 atoms, 8 k-points, bands at 18 k-points) on 16 vCPUs (AMD EPYC), summing to 4.9 min.", "r²SCAN single point with band energies (8 atoms, 75 k-points, bands at 1 k-point): 10 s on 4 vCPUs (AMD EPYC).", "HSE06 single point (8 atoms, 75 k-points): 17 s on 16 vCPUs (AMD EPYC).", "HSE06 single point, 2 runs (24 atoms, cell with vacuum): 4.5 min (4 k-points) and 4.6 min (9 k-points) on 16 vCPUs (AMD EPYC).", "HSE06 single point (48 atoms, 3 k-points, cell with vacuum): 15 min on 32 vCPUs (AMD EPYC).", "Together these used 15 vCPU-hours.", "These runs were for 3 cuts of its faces together."]}}